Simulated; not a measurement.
{"formula": "C6H5Cl3KNO5Ru", "space_group": "P-1", "property": "refractive index and optical absorption", "method": {"name": "r²SCAN+rVV10 by independent particles, moved to HSE06's gap, without excitons, local fields, phonons or spin–orbit coupling", "program": "dft", "known_error": "In our tests on 54 crystals with direct gaps over 1.2 eV, it missed the refractive index measured below the gap by 3% on average, while Abbe numbers were about a quarter too high, and absorption near the edge was often only half the measured."}, "notes": ["Local fields would lower the index and the absorption most for light polarised perpendicular to its layers. In our tests on four layered semiconductors, that index less the one within the layers was 0.2 to 0.6 too high, so a large birefringence may be half the real one, and a small one many times too small or of the wrong sign.", "If this gap lies between the filled and the empty d levels of Ru, excitations within that shell can absorb light far below it.", "The onsets share the error of HSE06's gap. In our tests on 13 compounds of Ru, Rh or Os without moments, to which it gave under 2.3 eV, HSE06's gap was always wider than the measured one, by 0.35 eV on average.", "Coordinates of k are in the reciprocal axes of the conventional cell.", "The remaining notes are on the crystal's structure and ground state.", "The gap in r²SCAN+rVV10 is typically 20 to 30% too narrow, by our tests."], "values": {"refractive_index_at_long_wavelengths": 1.88, "electronic_permittivity": 3.54, "refractive_index_at_589_nm": 1.97, "refractive_index_at_589_nm_by_polarisation": {"at 31° from a": 1.76, "nearly perpendicular to the ab plane": 1.86, "at 47° from b": 2.25}, "birefringence_at_long_wavelengths": 0.399, "birefringence_at_589_nm": 0.488, "abbe_number": 13, "onset_of_direct_absorption_at_1_per_μm_eV": 3.25, "onset_above_band_gap_eV": 0.03, "onset_of_direct_absorption_at_10_per_μm_eV": 3.32, "direct_absorption_at_589_nm_per_μm": 0, "efficiency_of_an_ideal_solar_cell_0.5_μm_thick_by_direct_absorption_percent": 2.4}, "structure": {"cell": {"a": 6.54, "b": 9.567, "c": 10.748, "alpha": 71.52, "beta": 85.38, "gamma": 73.79}, "sites": [["K", "2i", 0.2029, 0.1098, 0.0125], ["Ru", "2i", 0.3242, 0.6721, 0.1906], ["C", "2i", 0.0063, 0.8575, 0.3026], ["C", "2i", 0.0162, 0.2933, 0.4693], ["C", "2i", 0.0781, 0.7172, 0.4066], ["C", "2i", 0.1365, 0.0224, 0.6695], ["C", "2i", 0.1622, 0.1685, 0.4512], ["C", "2i", 0.2753, 0.1604, 0.3256], ["O", "2i", 0.0833, 0.861, 0.1838], ["O", "2i", 0.1335, 0.2177, 0.2174], ["O", "2i", 0.2178, 0.0357, 0.5481], ["O", "2i", 0.2216, 0.6081, 0.3811], ["O", "2i", 0.3368, 0.6042, 0.7592], ["N", "2i", 0.4709, 0.4925, 0.7869], ["H", "2i", 0.0247, 0.6009, 0.6111], ["H", "2i", 0.109, 0.3287, 0.1841], ["H", "2i", 0.1964, 0.9099, 0.7384], ["H", "2i", 0.3555, 0.0408, 0.3356], ["H", "2i", 0.3976, 0.2228, 0.3092], ["Cl", "2i", 0.069, 0.568, 0.1293], ["Cl", "2i", 0.3841, 0.7886, 0.9666], ["Cl", "2i", 0.4625, 0.1969, 0.7464]], "relaxed_in": "r²SCAN+rVV10", "starting_structure": "a measured one from the Crystallography Open Database"}, "ground_state": {"method": "r²SCAN+rVV10", "program": "dft", "energy_above_hull_meV_per_atom": 276, "magnetic_order": "none"}, "notes_on_the_results": {"notes": ["Every transition is moved up by 0.97 eV, which makes the least direct gap 3.25 eV, as in HSE06. The band gap in HSE06 is 3.22 eV, and without phonons nothing is absorbed between the two.", "The transition across r²SCAN+rVV10's least direct gap, at the zone-boundary point k = (0.5, 0, 0), is forbidden or nearly so: its Kane energy 2|p|²/m is under 0.01 eV. The first transition at that point whose mean Kane energy is 1 eV or more lies 1.22 eV higher. But absorption is strong just above that gap, so the transition across the least direct gap doesn't describe the edge.", "Some polarisation reaches 1 per μm at 3.25 eV, and at 3.82 eV all of them do, a spread of 0.57 eV. The first polarisation lies at 50° from a and the last at 40° from c, 76° apart.", "Up to 10 eV, the mean ε₂, smoothed, has 6 peaks, of which the lowest in energy and the most prominent are 0.76 at 3.4 eV, 3.4 at 4.0 eV, 4.5 at 4.5 eV and 4.3 at 6.3 eV."]}, "run_times": {"this_property": ["HSE06 single point with band energies (44 atoms, 18 k-points, bands at 6 k-points): 42 s on 32 vCPUs (AMD EPYC).", "r²SCAN+rVV10 single point with independent-particle optics, 2 runs (44 atoms, 36 k-points): 42 s (1 k-point for the optics, 72 empty bands) and 11 min (141 empty bands) on 16 vCPUs (AMD EPYC).", "Together these used 3.4 vCPU-hours."]}}